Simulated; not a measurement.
{"property": "XPS core-level shifts at a defect", "host": "α-Al₂O₃", "formula": "Al2O3", "space_group": "R-3c", "defect": "Co on a site of Al", "symbol": "Co_Al(0)", "charge": 0, "series": ["Core-level shifts of the host's atoms around a guest on a site of Al in α-Al₂O₃"], "method": "Every value is calculated by DFT, and not measured, in the plane-wave PAW program VASP 6.6.1. The cell has 190 sites, on a lattice from r²SCAN in our DFT code, with one mean-value k-point, a cutoff of 410 eV and the PAW files Al_GW, Co and O. The start is the lowest state of this charge in an earlier search of many sites, shapes and spins, in r²SCAN and HSE06. Its relaxation is in the meta-GGA r²SCAN, as a closed shell. That state's bonds, charges and core levels are used to choose at most three atoms, within 5.5 Å of the defect. On that structure, r²SCAN, the screened hybrid HSE06 and the GGA PBEsol give each one's binding energy as the difference of two total energies (ΔSCF), without and with a whole core hole. Its electron leaves the cell, the valence electrons relax, and the atoms and the other core electrons are held. The hole has no spin, and there is no spin–orbit coupling. Such an energy holds a constant of the PAW file, so only its shift is given, from a reference in the same supercell. Our own code aligns each cell with the perfect one by its far atoms' core levels, and takes out the potential of a charged defect's images, as Kumagai and Oba's point charges (Phys. Rev. B 89, 195205) in the crystal's calculated static permittivity. Bader charges are from critic2, with the smooth valence density summed in the whole density's basins, so they can differ from all-electron ones. The warm-ups start from neutral atoms' density, which in a charged cell draws a harmless warning from VASP's mixer (BRMIX).", "definitions": "A positive shift is to a higher binding energy. It's that between two peaks of one sample, with one Fermi level, in the limit of few defects. A defect that moves the Fermi level also moves all the peaks together, which isn't counted. A charged defect's own potential is counted, with no screening by free carriers or by a nearby defect of the other sign. The initial-state part is from the Kohn–Sham core level in the ground state, and the screening part is the rest, which is negative where the electrons screen the hole better than at the reference. The final state is the one that an SCF with a closed shell reached, and there are no satellites, widths or intensities. Few atoms lie beside a dilute defect, so a shift doesn't show that its peak could be seen. A small v is a vacancy.", "lab_check": "This method missed its lab check, whose mark was a mean miss of 25%. On 36 shifts of a host's atom with one or two known bonds changed, r²SCAN's mean miss was 0.63 eV, or 56% of the measured shifts' mean size (59% in HSE06 and 52% in PBEsol). Of the 34 that were measured at 0.3 eV or more, it gave 33 the right sign and 1 almost no shift, but it gave the smaller shift of Si–H in silicon the wrong sign. All are lines of O, C, Si, Ge or As, so no metal's line was checked, and none was measured at a lone defect in a bulk crystal. They are of the same bond at a surface, at an interface or in a film, where its strain, screening and charge differ. Our shift was too large in 13 of the 14 where our defect was charged (mostly O–H), and too small in 15 of the 22 where it was neutral. On 6 shifts between two forms of a guest, mostly in heavily doped or implanted samples, r²SCAN's mean miss was 2.55 eV (89%), with every sign right. Most of that miss is from two shifts in SiO₂ between forms of opposite charge, which it made about 2.5 times too large.", "known_error": "In our tests in r²SCAN, a cell about twice as large moved 35 shifts at 16 charged defects by a mean 0.02 eV (1.5% of their mean size) and at most 0.08, and 12 shifts at 6 neutral ones by a mean 0.04 eV (6%) and at most 0.15, at a deep defect in silicon. A cutoff of 600 eV with harder PAW files for the light elements moved 20 shifts by a mean 0.01 eV (0.7%). Like atoms' core levels in the perfect cells differ by up to 0.04 eV, and mostly by under 0.01, so a shift of under 0.1 eV means little. Searching 47 defects again, with three times the random moves, found a state that was over 0.1 eV lower at 5 of their 154 stable charges (3%), all in oxides.", "notes": ["Co's own line isn't given, as this defect is the reference for Co's other forms in this crystal."], "lines": [{"line": "O 1s", "atom": "O2", "which": "the O whose bonds the defect changes most, or one of several such, which is on or near a site of its own, 1.9 Å from the nearest part of the defect", "neighbours_in_r²SCAN": "3 Al at 1.85 to 1.96 Å and 1 Co at 1.92 Å", "Bader_charge_in_r²SCAN_e": -1.49, "against": "the line of O in the perfect crystal", "shift_eV": {"r²SCAN": -0.29, "HSE06": -0.23, "PBEsol": -0.28}, "agreement_between_methods": "The three methods agree on the sign. They span 0.06 eV, or 22% of their mean size.", "parts_in_r²SCAN_eV": {"initial_state": 0.15, "screening": -0.44}, "alignment_and_images_included_in_r²SCAN_eV": 0.0, "reference_sites_in_r²SCAN": [{"neighbours": "4 Al at 1.86 to 1.97 Å", "Bader_charge_e": -1.67}]}, {"line": "O 1s", "atom": "O7", "which": "of the O at and around the defect, the one with the largest initial-state shift, which is on or near a site of its own, 1.9 Å from the nearest part of the defect", "neighbours_in_r²SCAN": "3 Al at 1.86 to 1.98 Å and 1 Co at 1.93 Å", "Bader_charge_in_r²SCAN_e": -1.5, "against": "the line of O in the perfect crystal", "shift_eV": {"r²SCAN": 0.02, "HSE06": 0.08, "PBEsol": 0.02}, "agreement_between_methods": "The three methods agree that it's within 0.1 eV of zero. They span 0.06 eV.", "parts_in_r²SCAN_eV": {"initial_state": 0.46, "screening": -0.44}, "alignment_and_images_included_in_r²SCAN_eV": 0.0, "reference_sites_in_r²SCAN": [{"neighbours": "4 Al at 1.86 to 1.97 Å", "Bader_charge_e": -1.67}]}], "structure_in_r²SCAN": {"shape": "One Co lies on a 6-fold site of Al, with 6 O at 1.92 to 1.93 Å.", "largest_force_eV_per_Å": 0.03, "nearest_and_most_shifted_atoms": {"columns": "atom, x, y and z (Å from the defect's middle), Bader charge (e), and initial-state shift (eV; Al 2p and O 1s) from its own site in the perfect crystal, or for one of the defect's own atoms from its reference", "rows": ["Co1 0.000 0.000 0.000 +1.39 –", "O2 1.677 -0.113 0.925 -1.49 +0.15", "O3 -0.741 1.510 0.924 -1.49 +0.15", "O4 -0.937 -1.396 0.925 -1.49 +0.15", "O5 0.738 -1.267 -1.255 -1.50 +0.46", "O6 0.728 1.273 -1.255 -1.50 +0.46", "O7 -1.467 -0.005 -1.255 -1.50 +0.46", "Al8 -0.001 0.001 -2.580 +2.51 +0.08", "Al9 2.376 -1.364 -0.383 +2.51 -0.05", "Al10 -2.370 -1.375 -0.383 +2.51 -0.05", "Al11 -0.007 2.740 -0.383 +2.51 -0.05", "O12 1.652 -2.636 0.927 -1.67 -0.03", "O13 1.457 2.749 0.927 -1.67 -0.03", "O14 -3.110 -0.112 0.927 -1.67 -0.03", "Al15 0.003 -2.743 1.763 +2.51 -0.07", "Al16 2.374 1.375 1.764 +2.51 -0.07"]}, "primitive_cell_Å": ["-4.7596 0.0000 0.0000", "2.3798 -4.1219 0.0000", "-2.3798 1.3740 4.3321"], "supercell_matrix": [[-2, -3, -1], [0, 2, -1], [3, 0, -1]], "nearest_image_Å": 12.7}, "run_times": ["r²SCAN relaxation in VASP, with core levels and a triplet's single point (190 atoms): 774 s on 16 vCPUs (Intel Xeon).", "r²SCAN relaxation of the perfect cell in VASP, with core levels and Bader charges (190 atoms): 284 s on 16 vCPUs (AMD EPYC).", "r²SCAN single point in VASP, and its Bader charges in critic2, 2 runs (190 atoms): 226 to 341 s each on 16 vCPUs (AMD EPYC).", "r²SCAN single points without a core hole and with each, in VASP, from a semilocal warm-up, 2 runs (190 atoms): 305 to 674 s each on 16 vCPUs (AMD EPYC).", "HSE06 single point without a core hole, in VASP, from a semilocal warm-up, 2 runs (190 atoms): 979 to 1,074 s each on 16 vCPUs (AMD EPYC, Intel Xeon).", "HSE06 single point with a core hole, in VASP, from a semilocal warm-up, 3 runs (190 atoms): 1,090 to 1,373 s each on 16 vCPUs (AMD EPYC).", "PBEsol single points without a core hole and with each, in VASP, from a semilocal warm-up, 2 runs (190 atoms): 247 to 586 s each on 16 vCPUs (AMD EPYC).", "PBEsol single point without a core hole, in VASP, from a semilocal warm-up (190 atoms): 63 s on 16 vCPUs (Intel Xeon)."]}